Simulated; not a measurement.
{"formula": "CoAsS", "space_group": "P2_13", "property": "dielectric response", "method": {"name": "r²SCAN perturbation theory, at 0 K", "program": "dft"}, "notes": ["In our tests on crystals that have gaps under 1.5 eV and no Pb or Bi, the electronic permittivity was up to 40% off.", "The indices and the reflectance, at normal incidence, hold well below the gap and above the vibrations, and the polarisability is by Clausius and Mossotti's relation.", "Tensors have x along a and y in the plane of a and b, and a Born tensor is that of the atom at its site's listed position, with a row for each direction of the field.", "The listed frequencies are harmonic, at Γ and transverse, with each degenerate set given once. Stability away from Γ wasn't calculated.", "The static permittivity is for a cell that keeps its shape, so it leaves out any part from a piezoelectric strain.", "The remaining notes are on the crystal's structure and ground state.", "A real form can lie above another if it is made at high pressure or temperature. DFT can also misrank two forms, as r²SCAN puts rutile above anatase, and hcp Co above bcc.", "The gap in r²SCAN is typically 20 to 30% too narrow, by our tests."], "caution": "Some of these results are doubtful; see the notes after them.", "structure": {"cell": {"a": 5.561}, "sites": [["Co", "4a", 0.0065, 0.0065, 0.0065], ["As", "4a", 0.3798, 0.3798, 0.3798], ["S", "4a", 0.6176, 0.6176, 0.6176]], "relaxed_in": "r²SCAN", "starting_structure": "a calculated one from the Materials Project"}, "values": {"static_permittivity": 22.9, "electronic_permittivity": 18.8, "ionic_permittivity": 4.11, "refractive_index": 4.34, "principal_refractive_indices": [4.336, 4.336, 4.336], "birefringence": 0.0, "reflectance_below_the_gap": 0.391, "electronic_polarisability_Å3_per_formula_unit": 8.78, "static_permittivity_tensor": [[22.9, 0, 0], [0, 22.9, 0], [0, 0, 22.9]], "electronic_permittivity_tensor": [[18.8, 0, 0], [0, 18.8, 0], [0, 0, 18.8]], "born_charges_e": [{"site": "Co", "mean": -3.25, "tensor": [[-3.25, -0.65, -0.43], [-0.43, -3.25, -0.65], [-0.65, -0.43, -3.25]]}, {"site": "As", "mean": 2.89, "tensor": [[2.89, 0.13, 0.3], [0.3, 2.89, 0.13], [0.13, 0.3, 2.89]]}, {"site": "S", "mean": 0.36, "tensor": [[0.36, 0.41, -0.26], [-0.26, 0.36, 0.41], [0.41, -0.26, 0.36]]}], "infrared_active_frequencies_cm-1": [166, 225, 261, 274, 292, 341, 357, 400], "permittivity_that_each_adds": [0.16, 0.02, 0.87, 1.82, 0.01, 0.0, 1.2, 0.02], "other_optical_frequencies_cm-1": [166, 179, 261, 262, 332, 370], "highest_polar_longitudinal_frequency_cm-1": 400}, "ground_state": {"method": "r²SCAN", "program": "dft", "energy_above_hull_meV_per_atom": 12, "magnetic_order": "none"}, "notes_on_the_results": {"notes": ["The k-mesh may be coarse for the vibrations. It wasn't refined further, since a small error in their forces would change the static permittivity by under 4%.", "The least direct gap is only 1.41 eV in r²SCAN, whose gaps are usually too narrow, so the electronic permittivity and the figures that grow with it may be too large. In our tests r²SCAN's ε∞ was 7% above measurement in GaAs, but 29% in Cu₂O, whose band edge has d states.", "Of the 4.11 that the ions add to the mean permittivity, 1.82 comes from the vibration at 274 cm⁻¹ (kinetic energy 48% As, 28% Co and 24% S), 1.20 from that at 357 cm⁻¹ (55% S and 42% Co) and 0.87 from that at 261 cm⁻¹ (79% Co and 14% As). The lowest vibration that adds 0.1 or more is at 166 cm⁻¹ (58% As, 29% Co and 14% S), and adds 0.16. The polar vibrations' mean frequency, weighted by what each adds and taken over inverse squares, is 278 cm⁻¹.", "The lowest optical vibration's kinetic energy is 58% As, 29% Co and 14% S, and the highest one's 83% S and 12% As.", "The remaining notes are on the crystal's structure and ground state.", "The crystal lies 12 meV per atom above another structure of this formula, one from the Materials Project in space group Pmn2_1."], "on_the_method": {"known_error": "In our tests against measurements, in r²SCAN, electronic permittivities over 5, in transition metals' compounds, were typically 16% too high (12 crystals), and static ones from 20 to 40 were 16% off (20, mostly measured at room temperature)."}}, "run_times": {"this_property": ["r²SCAN DFPT Γ-point phonons, permittivity and Born charges with their ground state (12 atoms, 128 k-points, further k-points of its own for the field's response): 57 s on 16 vCPUs (Intel Xeon)."]}}